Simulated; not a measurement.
{"formula": "Ca6Pd2Al", "space_group": "Immm", "property": "electric field gradients and quadrupole couplings", "method": {"name": "r²SCAN", "program": "our DFT code", "known_error": "These runs use our DFT code's usual PAW data, as the ground state did."}, "notes": ["The gradients are for atoms at rest. Vzz is the tensor's principal value of largest size. A coupling is the size of eQVzz/h, for the isotope's tabulated quadrupole moment Q (Stone, IAEA, INDC(NDS)-0833, 2021). A site's number counts its element's sites in the structure's order.", "The gradients are those of the magnetic state, whose order, uneven filling of the orbitals or slight distortion can give a site a gradient or an asymmetry that the structure's symmetry forbids. Where it makes a site's atoms differ, the largest is given. An NQR line leaves out the hyperfine field of that order, which would split it."], "caution": "The crystal's structure or ground state is in some doubt; see the notes after the results.", "values": {"sites": {"Ca1": {"Vzz_1e21_V_per_m2": -1.46, "asymmetry": 0.1, "isotope": "43Ca", "quadrupole_coupling_size_MHz": 1.44, "highest_NQR_line_MHz": 0.308}, "Ca2": {"Vzz_1e21_V_per_m2": -2.34, "asymmetry": 0.71, "isotope": "43Ca", "quadrupole_coupling_size_MHz": 2.31, "highest_NQR_line_MHz": 0.468}, "Ca3": {"Vzz_1e21_V_per_m2": -2.59, "asymmetry": 0.14, "isotope": "43Ca", "quadrupole_coupling_size_MHz": 2.55, "highest_NQR_line_MHz": 0.546}, "Pd1": {"Vzz_1e21_V_per_m2": -6.81, "asymmetry": 0.6, "isotope": "105Pd", "quadrupole_coupling_size_MHz": 109, "highest_NQR_line_MHz": 30.7}, "Pd2": {"Vzz_1e21_V_per_m2": -2.82, "asymmetry": 0.23, "isotope": "105Pd", "quadrupole_coupling_size_MHz": 45.0, "highest_NQR_line_MHz": 13.3}, "Al1": {"Vzz_1e21_V_per_m2": -1.54, "asymmetry": 0.49, "Vzz_axis": "along a (towards a neighbouring Pd)", "isotope": "27Al", "quadrupole_coupling_size_MHz": 5.45, "highest_NQR_line_MHz": 1.57}, "Al2": {"Vzz_1e21_V_per_m2": -1.22, "asymmetry": 0.66, "Vzz_axis": "along c", "isotope": "27Al", "quadrupole_coupling_size_MHz": 4.32, "highest_NQR_line_MHz": 1.21}}}, "structure": {"cell": {"a": 9.699, "b": 9.711, "c": 11.111}, "sites": [["Ca", "8l", 0, 0.1809, 0.158], ["Ca", "8m", 0.3095, 0, 0.247], ["Ca", "8n", 0.3216, 0.2936, 0], ["Pd", "4e", 0.2228, 0, 0], ["Pd", "4i", 0, 0, 0.3689], ["Al", "2b", 0, 0.5, 0.5], ["Al", "2d", 0.5, 0, 0.5]], "relaxed_in": "r²SCAN", "starting_structure": "a calculated one from the Alexandria database"}, "ground_state": {"method": "r²SCAN", "program": "our DFT code", "energy_above_hull_meV_per_atom": 31, "magnetic_order": "ferromagnetic"}, "notes_on_the_results": {"notes": ["By Löwdin's projections in our DFT code, Al1's p orbital along the axis of Vzz holds 0.83 electrons, and the two across it 0.92 each on average; Al2's p orbital along the axis of Vzz holds 1.06 electrons, and the two across it 0.97 each on average. These counts move charge from anions to cations, so they compare only between sites with like neighbours, and to about 0.03 electron. In our tests an imbalance of under 0.2 electron followed the gradient poorly.", "The gradient at Pd1 and Pd2 is what is left of large parts that cancel. In our repeats of gradients over 0.3 × 10²¹ V/m² that passed our other checks, our DFT code's and VASP's sizes differed by over a quarter at 3 of 36 sites of Pd.", "At Ca1, Ca2, Ca3, Pd1 and Pd2, a coarser mesh of k-points may change the gradient by up to a quarter, or by 0.04 × 10²¹ V/m² where it is small.", "The remaining notes are on the crystal's structure and ground state.", "DFT often gives a metal weak moments that the real one lacks, so this one's may not be real."]}, "run_times": {"this_property": ["Our DFT code, r²SCAN single point with electric field gradients (18 atoms, 384 k-points, spin-polarised): 2.4 min on 16 vCPUs (Intel Xeon).", "Our DFT code, r²SCAN single point with electric field gradients on a coarser k-mesh as a check (18 atoms, 192 k-points, spin-polarised): 3.9 min on 16 vCPUs (Intel Xeon).", "Our DFT code, r²SCAN single point, 2 runs (18 atoms, 192 k-points, spin-polarised): 89 s to 2.4 min each on 16 vCPUs (Intel Xeon).", "Together these used 2.7 vCPU-hours."]}}